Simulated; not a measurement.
{"formula": "Ag6Te2Se", "space_group": "C2/m", "property": "Seebeck coefficient against doping and temperature", "of": {"carriers": "holes"}, "method": {"name": "Boltzmann equation at a constant relaxation time, on HSE06's bands with spin–orbit coupling, as our own script fitted them to its levels and r²SCAN's", "program": "The DFT code and BoltzTraP2 26.3.1", "known_error": "In our tests on five undoped semimetals at 300 K, it had the wrong sign in two, and missed the measured coefficients by 8 to 79 μV/K, while it gave another, Fe₂VAl, a false gap of about 1 eV. In later tests with the DFT code on ScAs and WSi₂, whose bands overlap by over 1 eV, it had the right signs, and missed their small coefficients by up to 7 μV/K. In our tests on 16 doped crystals with gaps under 1 eV in r²SCAN, it missed 66 measured coefficients by 20 μV/K in the median, and nine in ten by under 70."}, "notes": ["BoltzTraP2 interpolated the bands from 532 k-points that symmetry leaves distinct, and misses further points near the edges by about 1 meV.", "The undoped values hang on the gap, and the coefficient above all on the assumption that electrons and holes have the same relaxation time.", "Each mass is that of one parabolic band with as many holes and the same conductivity or Seebeck coefficient. Those are of the holes alone, and count the undoped crystal's own among them.", "The values without an axis are for grains of all orientations side by side. In so low a symmetry the axes are the conductivity's principal ones, which are found anew at each doping and temperature.", "While one sign of carrier conducts, the coefficient depends on how the relaxation time changes with energy, and not on its length. The second set of values has scattering in proportion to the density of states, which in doped crystals missed measurements by more, nearly always falling short, and sometimes had the wrong sign.", "Doping only moves the Fermi level in the static crystal's bands, which is crude at 10²¹ per cm³. Phonon drag and polarons are left out, and whether the crystal can be so doped or so heated isn't calculated.", "The remaining notes are on the crystal's structure and ground state.", "r²SCAN puts Cu's and Ag's filled d levels too high, so such a compound's gap is typically 0.6 to 1.1 eV too narrow, and can close."], "caution": "Some of these results are doubtful; see the notes after them.", "values": {"net_doping_per_cm3": [1e+18, 1e+19, 1e+20, 1e+21], "seebeck_coefficient_microvolt_per_K": {"300 K": [131, 153, 83, 29], "600 K": [-47, 119, 149, 59], "900 K": [-42, 22, 182, 87]}, "seebeck_coefficient_with_scattering_by_density_of_states_microvolt_per_K": {"300 K": [64, -12, 19, 2], "600 K": [-113, -64, 9, 9], "900 K": [-101, -105, -30, 19]}, "seebeck_coefficient_by_axis_microvolt_per_K": {"best conducting": {"300 K": [148, 169, 78, 28], "600 K": [-35, 132, 145, 57], "900 K": [-28, 37, 180, 86]}, "second": {"300 K": [166, 108, 94, 28], "600 K": [-94, 78, 159, 57], "900 K": [-72, -17, 182, 85]}, "third": {"300 K": [47, 188, 76, 31], "600 K": [16, 144, 144, 64], "900 K": [-15, 58, 187, 95]}}, "conductivity_over_relaxation_time_1e18_per_ohm_m_s": {"300 K": [0.29, 1.2, 6.1, 46], "600 K": [1.2, 1.3, 6.0, 46], "900 K": [2.7, 2.5, 6.0, 45]}, "conductivity_over_relaxation_time_by_axis_1e18_per_ohm_m_s": {"best conducting": {"300 K": [0.37, 1.7, 9.3, 63], "600 K": [1.6, 1.8, 8.8, 63], "900 K": [3.6, 3.4, 8.6, 62]}, "second": {"300 K": [0.29, 1.2, 5.5, 42], "600 K": [1.3, 1.1, 5.4, 42], "900 K": [3.0, 2.6, 5.5, 41]}, "third": {"300 K": [0.2, 0.76, 3.6, 32], "600 K": [0.67, 0.88, 3.8, 33], "900 K": [1.4, 1.4, 3.9, 32]}}, "undoped_seebeck_coefficient_microvolt_per_K": {"300 K": -41, "600 K": -66, "900 K": -48}, "undoped_seebeck_coefficient_with_scattering_by_density_of_states_microvolt_per_K": {"300 K": -2, "600 K": -116, "900 K": -100}, "undoped_seebeck_coefficient_by_axis_microvolt_per_K": {"best conducting": {"300 K": -45, "600 K": -56, "900 K": -35}, "second": {"300 K": -153, "600 K": -108, "900 K": -76}, "third": {"300 K": 104, "600 K": -7, "900 K": -24}}, "undoped_conductivity_over_relaxation_time_1e18_per_ohm_m_s": {"300 K": 0.23, "600 K": 1.2, "900 K": 2.7}, "undoped_conductivity_over_relaxation_time_by_axis_1e18_per_ohm_m_s": {"best conducting": {"300 K": 0.3, "600 K": 1.7, "900 K": 3.6}, "second": {"300 K": 0.22, "600 K": 1.4, "900 K": 3.0}, "third": {"300 K": 0.18, "600 K": 0.68, "900 K": 1.5}}, "undoped_carriers_of_each_sign_per_cm3": {"300 K": 5e+17, "600 K": 3.8e+18, "900 K": 1e+19}, "fermi_level_below_the_valence_band_top_eV": {"300 K": [0.0, 0.06, 0.17, 0.49], "600 K": [-0.05, 0.0, 0.14, 0.48], "900 K": [-0.09, -0.06, 0.1, 0.46]}, "conductivity_mass_in_electron_masses": {"300 K": [0.15, 0.24, 0.46, 0.61], "600 K": [0.33, 0.35, 0.47, 0.61], "900 K": [0.43, 0.44, 0.5, 0.62]}, "seebeck_mass_in_electron_masses": {"300 K": [0.18, 0.3, 0.62, 0.96], "600 K": [0.44, 0.47, 0.67, 0.99], "900 K": [0.61, 0.62, 0.72, 1.0]}, "highest_power_factor_over_relaxation_time_1e10_W_per_m_K2_s": {"300 K": 4.8, "600 K": 16, "900 K": 35}, "doping_at_that_power_factor_per_cm3": {"300 K": 2e+20, "600 K": 1e+21, "900 K": 1e+21}, "seebeck_coefficient_at_that_power_factor_microvolt_per_K": {"300 K": 61, "600 K": 59, "900 K": 87}, "with_a_coefficient_of_at_least_100_microvolt_per_K": {"highest_power_factor_over_relaxation_time_1e10_W_per_m_K2_s": {"300 K": 4.2, "600 K": 15, "900 K": 32}, "doping_at_that_power_factor_per_cm3": {"300 K": 6e+19, "600 K": 3e+20, "900 K": 7e+20}, "seebeck_coefficient_at_that_power_factor_microvolt_per_K": {"300 K": 101, "600 K": 104, "900 K": 101}}, "gap_of_these_bands_eV": 0.07}, "structure": {"cell": {"a": 14.852, "b": 6.236, "c": 4.807, "beta": 107.61}, "sites": [["Ag", "4g", 0, 0.2439, 0], ["Ag", "8j", 0.1613, 0.2377, 0.7622], ["Te", "4i", 0.3314, 0, 0.7487], ["Se", "2c", 0, 0, 0.5]], "relaxed_in": "r²SCAN", "starting_structure": "a calculated one from the Alexandria database"}, "ground_state": {"method": "r²SCAN", "program": "dft", "energy_above_hull_meV_per_atom": 32, "magnetic_order": "none"}, "notes_on_the_results": {"notes": ["The bands are r²SCAN's, corrected by a fit to HSE06's own levels at 54 k-points. Near the edges the fit misses a point that is left out of it by about 18 meV, on average.", "The bands have a gap of 0.07 eV, against a gap of 0.05 eV in r²SCAN with spin–orbit coupling. A narrow gap or an overlap can change much with the method, and these results with it.", "Within 0.3 eV of their top, the valence bands have maxima at a point near k = (0.06, 0, −0.08) (2 valleys) and at Γ (one valley, 0.26 eV lower). Here k is in the reciprocal axes of the conventional cell. Valleys with a barrier of under 15 meV between them count as one.", "If the real crystal has a gap, even HSE06 may leave it too narrow or closed, since the structure was relaxed without one, which can move the bonds that set it.", "The undoped crystal's own electrons and holes change the coefficient by 10 μV/K or more up to 10¹⁸ per cm³ at 300 K, up to 10¹⁹ at 600 K and up to 10²⁰ at 900 K, and the second set's often at heavier doping and lower temperature too. Those values, of which some even have their sign reversed, hang on the gap, and on giving electrons and holes the same relaxation time.", "The highest power factor is sought among the dopings of 10¹⁷ to 10²¹ per cm³ that give the coefficient the carriers' own sign, and leave the Fermi level within 0.5 eV of the gap. At 600 and 900 K it is still rising at one of those limits. At 300, 600 and 900 K its coefficient is under 100 μV/K in size, so the carriers' own conduction of heat would leave a poor thermoelectric."]}, "run_times": {"this_property": ["r²SCAN+SOC single point with band energies, 10 runs (9 atoms, 243 k-points): from 27 s (bands at 12 k-points) to 51 s (bands at 76 k-points) on 16 vCPUs, summing to 7.0 min.", "Gaussian-process model of a hybrid's correction to the bands, 4 runs: 1 to 2 s each on 4 vCPUs (AMD EPYC), summing to 6 s.", "HSE06+SOC single point with band energies, 6 runs (9 atoms, 30 k-points, light settings): from 61 s (bands at 9 k-points) to 69 s (bands at 6 k-points) on 32 vCPUs (AMD EPYC), summing to 6.5 min.", "BoltzTraP2, band interpolation and Boltzmann transport (9 atoms, 5 bands, 532 irreducible k-points): 20 s on 4 vCPUs (AMD EPYC).", "BoltzTraP2, band interpolation and search for valleys (9 atoms, 5 bands, 532 irreducible k-points): 16 s on 4 vCPUs (AMD EPYC).", "Together these used 5.4 vCPU-hours."]}}